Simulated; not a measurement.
{"formula": "La2CoIrN", "space_group": "P4/mmm", "property": "Mössbauer parameters", "of": {"nucleus": "193Ir"}, "method": {"name": "r²SCAN", "program": "dft", "known_error": "These runs use the DFT code's usual PAW data, as the ground state did."}, "notes": ["The hyperfine field rests on the calculated magnetic order, leaves out its orbital and dipolar parts, which can be as large, and isn't given as a value. It has hardly been tested at this nucleus, and may be several times off.", "Spin–orbit coupling is left out, which can move the gradients at and beside Ir. In our tests it moved some heavy elements' by next to nothing, and Bi's in Bi₂Se₃ by over half.", "The gradients are those of the magnetic state, whose order, uneven filling of the orbitals or slight distortion can give a site a gradient or an asymmetry that the structure's symmetry forbids.", "The remaining notes are on the crystal's structure and ground state.", "r²SCAN can give a metal moments that are too large, or that the real one lacks, and can choose the wrong order.", "r²SCAN puts the magnetic metals Cr, Fe and Co too low in energy beside many of their compounds, so this crystal's energy above the hull may be too high."], "caution": "Some of these results are doubtful; see the notes after them.", "values": {"sites": {"Ir": {"isomer_shift_mm_per_s": 1.96, "quadrupole_splitting_mm_per_s": -0.07, "contact_hyperfine_field_T": null}}}, "structure": {"cell": {"a": 5.149, "c": 3.658}, "sites": [["La", "2e", 0, 0.5, 0.5], ["Co", "1a", 0, 0, 0], ["Ir", "1c", 0.5, 0.5, 0], ["N", "1b", 0, 0, 0.5]], "relaxed_in": "r²SCAN", "starting_structure": "a calculated one from the Alexandria database"}, "ground_state": {"method": "r²SCAN", "program": "dft", "energy_above_hull_meV_per_atom": 177, "magnetic_order": "antiferromagnetic"}, "notes_on_the_results": {"notes": ["The parameters are for atoms at rest. Velocities are for the γ ray of 73 keV. The splitting has the sign of eQVzz, for the ground level's tabulated quadrupole moment Q of +751 mb (Stone, IAEA, INDC(NDS)-0833, 2021).", "At Ir, a coarser mesh of k-points changes the quadrupole splitting by 0.05 mm/s.", "So its gradient, in 10²¹ V/m², isn't given as a value: Vzz = −0.47 along c and η = 0.", "At Ir the calculation gives a contact hyperfine field of zero.", "By Löwdin's projections in the DFT code, Ir's d orbitals hold 8.18 electrons, and dxy + dx²−y² − (dxz + dyz)/2 − dz² is 0.00, with z along the axis of Vzz. These counts move charge from anions to cations, so they compare only between sites with like neighbours, and to about 0.03 electron. A positive imbalance makes Vzz more positive, but uneven p orbitals, which aren't counted, often outweigh it.", "The isomer shift is against Ir metal, from the density at the nucleus by a straight line that is fitted to the measured shifts of 7 sites. So few sites make the known error itself unsure, and five of them are complex ions, which we calculated in salts of our own choice."]}, "run_times": {"this_property": ["r²SCAN single point with electric field gradients (10 atoms, 1,920 k-points, spin-polarised): 85 s on 16 vCPUs (Intel Xeon).", "r²SCAN single point with electric field gradients on a coarser k-mesh as a check (10 atoms, 980 k-points, spin-polarised): 4.0 min on 4 vCPUs (Intel Xeon).", "r²SCAN single point (10 atoms, 448 k-points, spin-polarised): 46 s on 16 vCPUs (Intel Xeon).", "Together these used 51 vCPU-minutes."]}}